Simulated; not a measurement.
{"formula": "BaSr2In9", "space_group": "R-3m", "property": "Bader charges", "method": {"name": "r²SCAN, with Bader's analysis of the density", "program": "our DFT code", "known_error": "In our tests on over 100 crystals, our DFT code's and VASP's mean charges of an element differed by 0.01 e in the median, and by about 0.3 e at most, in perchlorates, where our DFT code's match a calculation with all the electrons."}, "notes": ["Sites are numbered by element in the order of the structure's list, and are given only where an element's atoms differ by 0.05 e or more.", "A Bader charge is not an oxidation state: in a salt it's usually smaller, and in an alloy it also counts how the atoms share the space.", "Our own script averages the atoms' charges, and gives any maximum of the density on a bond between two like atoms of a non-metal or metalloid to those atoms.", "Electrons between the atoms, as in an electride, count as an atom's unless the density has a maximum there."], "structure": {"cell": {"a": 6.397, "c": 29.801}, "sites": [["Ba", "3a", 0, 0, 0], ["Sr", "6c", 0, 0, 0.1409], ["In", "3b", 0, 0, 0.5], ["In", "6c", 0, 0, 0.3377], ["In", "18h", 0.1611, 0.8389, 0.2488]], "relaxed_in": "r²SCAN", "starting_structure": "a calculated one from the Alexandria database"}, "values": {"mean_charges_e": {"Ba": 1.21, "Sr": 1.3, "In": -0.42}, "charges_of_unlike_sites_e": {"In1": -0.55, "In2": -0.25, "In3": -0.46}, "mean_basin_volumes_Å3": {"Ba": 30.6, "Sr": 22.4, "In": 30.7}}, "ground_state": {"method": "r²SCAN", "program": "our DFT code", "energy_above_hull_meV_per_atom": 102, "magnetic_order": "none"}, "run_times": {"this_property": ["Our DFT code, r²SCAN single point with Bader charges (12 atoms, 256 k-points): 35 s on 4 vCPUs (Intel Xeon)."]}}